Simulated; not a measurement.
{"reaction": "HfCl2(NMe2)2 → HfCl(NMe2)2 + Cl", "what": "Loss of Cl from dichlorobis(dimethylamido)hafnium as a radical, in the gas", "ligands": {"NMe2": "dimethylamido"}, "about": "Each species is calculated as one uncharged molecule in vacuum, in its lowest form found, whatever its form in a real solid, liquid or vapour. Molecules are chosen to fill series, and some have never been made.", "series": ["Loss of Cl from MCl2(NMe2)2 as a radical, in the gas", "Loss of X from Hf(NMe2)2X2 as a radical, in the gas", "Loss of Cl from HfCl2Z2 as a radical, in the gas", "Loss of Cl from HfClₙ(NMe2)₄₋ₙ as a radical, in the gas"], "method": {"program": "The DFT code, in Gaussian basis sets, with all electrons and scalar relativity (X2C).", "structures": "Shapes, conformers and spins were searched with the learned potential OrbMol-v2. The lowest few of each spin were then relaxed in PBE0-D3(BJ), which also gave the harmonic vibrations. That used x2c-TZVPPall on C and H, and the energies' basis on other atoms.", "energies": "Single points on those structures, each with a search for lower electronic states, in x2c-TZVPPall (quadruple zeta from K on) with added diffuse functions, and with no counterpoise correction. Open shells are unrestricted, and so is a singlet where that lowers it. Each species has the spin that is lowest in ωB97M-V, which is the main method. ωB97M(2) is a double hybrid. Its second-order term can fail badly for a partly filled d shell, above all in the first row.", "CCSD(T)": "On restricted Hartree–Fock orbitals, in x2c-TZVPPall, plus MP2's change on going to x2c-QZVPPall with added diffuse functions. Hf to Hg instead have cc-pwCVTZ-PP and cc-pwCVQZ-PP, with core potentials. The valence is correlated, with any shells just under it, and the rest is frozen. It isn't extrapolated to a complete basis.", "thermal_terms": "An ideal gas at 1 bar, of rigid rotors with PBE0-D3(BJ)'s unscaled harmonic vibrations. The entropy of modes under about 100 cm⁻¹ is damped by Grimme's formula. Only one conformer counts, so entropies and free energies of floppy molecules are rough. All the methods share these terms, and the spin–orbit shift.", "charges_and_bond_orders": "Intrinsic charges and spin populations come from the DFT code's own form of intrinsic atomic orbitals, and bond orders are Wiberg–Mayer indices in similar orbitals.", "spin_orbit_coupling": "Its shift is that of self-consistent two-component PBE0, in a triple-zeta basis with spin–orbit core potentials on heavy atoms. A light degenerate radical has its first-order lowering instead, and a free F, Cl or Br atom has its hydride's shift plus that lowering (an atom's from the DFT code's built-in PBE atom)."}, "check_against_measurements": "This reaction counts as unchecked, as the check had too few cases like it. On 30 measured transition metals' bond enthalpies (nearly all to F, Cl or methyl, and none of them to Zr or Hf), ωB97M-V is off by a mean of 18 kJ/mol (4.8%), and passes the marks that were set beforehand.", "check_of_the_search": "Of 139 random reactions that were searched again, with 2.5 times the effort and other random starts, 0 of 263 species and 2 of 32 saddles came out over 4 kJ/mol lower. The largest fall in a barrier was 41 kJ/mol (13%). The reaction enthalpies moved by a mean of 0.1 kJ/mol (0.04%). That leaves out 1 whose repeat hadn't ended.", "products_less_reactants": {"enthalpy_at_298_K_kJ_per_mol": {"ωB97M-V": 532.6, "PBE0-D3(BJ)": 521.5, "r²SCAN-D4": 526.1, "ωB97M(2)": 529.5, "CCSD(T)": 525.5}, "agreement": "The 5 values agree on its sign. They span 11 kJ/mol, or 2% of ωB97M-V's.", "its_parts_kJ_per_mol": {"ωB97M-V electronic energy": 538.7, "spin–orbit shift": -3.7, "PBE0-D3(BJ) zero-point energy": -4.4, "heating to 298 K": 2.0}, "PBE0-D3(BJ)_entropy_at_298_K_J_per_mol_K": 132, "ωB97M-V_Gibbs_energy_at_1_bar_kJ_per_mol": {"298 K": 493, "500 K": 466, "700 K": 439}, "D3(BJ)_dispersion's_part_of_PBE0's_value_kJ_per_mol": 10.8}, "the_broken_bond_in_PBE0-D3(BJ)": {"ligand": "Cl", "distances_Å": {"Hf–Cl": 2.362}, "bond_order": 0.91, "relaxed_force_constant_N_per_m": 212, "ligand's_intrinsic_charge_e": -0.42, "ligand's_Bader_charge_e": -0.69, "electronic_energy_to_part_the_unrelaxed_fragments_kJ_per_mol": 547, "their_relaxation_afterwards_kJ_per_mol": {"the rest": -20, "the ligand": 0}}, "ceilings_on_the_rate": {"method": "A rough ceiling, as no path was searched: the equilibrium constant, times the rate at which the two products would rejoin if every collision of hard spheres 5 Å across did so, and at most kT/h. A barrier to rejoining, a change of spin or the need to line up makes the real rate lower, perhaps by powers of ten. It's the forward rate alone, in the high-pressure limit, so a small molecule at a reactor's pressure can be far slower, and a surface far faster. The rates aren't checked against measurements, and an error of 10 kJ/mol changes one 8-fold at 300 °C. The methods share their entropies, whose error can be tenfold too, and isn't in the spread.", "200 °C": {"log10_of_the_rate_per_s": {"ωB97M-V": -42.0, "PBE0-D3(BJ)": -40.8, "r²SCAN-D4": -41.3, "ωB97M(2)": -41.7, "CCSD(T)": -41.2}, "spread_across_methods_in_powers_of_ten": 1.2, "in_ωB97M-V": {"set_by": "the products' parting", "ΔH_kJ_per_mol": 532, "log10_of_the_prefactor_of_exp(−ΔH/RT)_per_s": 16.8}}, "300 °C": {"log10_of_the_rate_per_s": {"ωB97M-V": -31.8, "PBE0-D3(BJ)": -30.8, "r²SCAN-D4": -31.2, "ωB97M(2)": -31.5, "CCSD(T)": -31.1}, "spread_across_methods_in_powers_of_ten": 1.0, "in_ωB97M-V": {"set_by": "the products' parting", "ΔH_kJ_per_mol": 532, "log10_of_the_prefactor_of_exp(−ΔH/RT)_per_s": 16.8}}, "400 °C": {"log10_of_the_rate_per_s": {"ωB97M-V": -24.6, "PBE0-D3(BJ)": -23.7, "r²SCAN-D4": -24.1, "ωB97M(2)": -24.3, "CCSD(T)": -24.0}, "spread_across_methods_in_powers_of_ten": 0.9, "in_ωB97M-V": {"set_by": "the products' parting", "ΔH_kJ_per_mol": 532, "log10_of_the_prefactor_of_exp(−ΔH/RT)_per_s": 16.7}}}, "species": [{"species": "HfCl2(NMe2)2", "name": "dichlorobis(dimethylamido)hafnium", "formula": "C4H12Cl2HfN2", "spin": "singlet", "starts_relaxed": {"by the learned potential": 32, "by DFT, until clearly higher": 1}, "in_PBE0-D3(BJ)": {"bonds_to_the_centre": [{"ligand": "Cl", "count": 2, "distances_Å": {"Hf–Cl": 2.362}, "bond_order": 0.91, "relaxed_force_constant_N_per_m": 212, "ligand's_intrinsic_charge_e": -0.42}, {"ligand": "NMe2", "count": 2, "distances_Å": {"Hf–N": 1.988}, "bond_order": 1.08, "relaxed_force_constant_N_per_m": 355, "ligand's_intrinsic_charge_e": -0.23}], "angles_degrees": {"Cl–Hf–Cl": [114], "Cl–Hf–N": [107, 109, 110, 111], "N–Hf–N": [105]}, "centre's_charge_e": {"intrinsic": 1.29, "Bader": 2.42}, "dipole_moment_D": 3.58, "highest_filled_level_eV": -6.77, "orbital_gap_eV": 6.08, "zero_point_energy_kJ_per_mol": 434.2, "entropy_at_298_K_J_per_mol_K": 514, "strongest_harmonic_infrared_bands_[cm⁻¹,km/mol]": [[983, 178], [1301, 96], [2988, 208], [2994, 93], [3036, 110]], "atoms_Å": "Hf 0.000 0.000 0.000; Cl -0.343 2.197 -0.798; Cl -1.728 -0.785 1.393; C 2.891 0.469 0.241; N 1.761 -0.136 0.914; C 2.107 -0.736 2.180; H 3.671 -0.272 0.024; H 3.339 1.267 0.847; H 2.588 0.918 -0.711; H 1.227 -1.175 2.652; H 2.527 0.006 2.870; H 2.854 -1.530 2.051; C -1.046 -1.214 -2.415; N 0.144 -1.189 -1.591; C 1.200 -2.022 -2.104; H -1.466 -2.225 -2.486; H -0.842 -0.851 -3.430; H -1.831 -0.570 -1.998; H 2.074 -1.973 -1.453; H 0.884 -3.071 -2.168; H 1.504 -1.708 -3.111"}}, {"species": "HfCl(NMe2)2", "name": "chlorobis(dimethylamido)hafnium", "formula": "C4H12ClHfN2", "spin": "doublet", "⟨S²⟩_in_ωB97M-V": 0.752, "starts_relaxed": {"by the learned potential": 32, "by DFT, until clearly higher": 1}, "in_PBE0-D3(BJ)": {"bonds_to_the_centre": [{"ligand": "Cl", "count": 1, "distances_Å": {"Hf–Cl": 2.363}, "bond_order": 0.94, "relaxed_force_constant_N_per_m": 203, "ligand's_intrinsic_charge_e": -0.42}, {"ligand": "NMe2", "count": 2, "distances_Å": {"Hf–N": 2.001}, "bond_order": 1.07, "relaxed_force_constant_N_per_m": 335, "ligand's_intrinsic_charge_e": -0.28}], "angles_degrees": {"Cl–Hf–N": [120], "N–Hf–N": [119]}, "centre's_charge_e": {"intrinsic": 0.97, "Bader": 1.87}, "centre's_intrinsic_spin_population": 1.06, "dipole_moment_D": 3.09, "highest_filled_level_eV": -4.56, "orbital_gap_eV": 3.23, "zero_point_energy_kJ_per_mol": 429.8, "entropy_at_298_K_J_per_mol_K": 481, "strongest_harmonic_infrared_bands_[cm⁻¹,km/mol]": [[983, 203], [1208, 66], [1298, 93], [2987, 352], [3031, 115]], "atoms_Å": "Hf 0.000 0.000 0.000; Cl -2.079 -0.668 0.904; C 2.044 2.362 0.112; N 0.870 1.695 0.613; C 0.266 2.409 1.719; H 1.810 3.381 -0.224; H 2.825 2.437 0.880; H 2.467 1.829 -0.742; H -0.625 1.888 2.085; H 0.960 2.503 2.564; H -0.044 3.420 1.422; C 0.190 -2.268 -1.908; N 0.909 -1.127 -1.382; C 2.220 -0.995 -1.963; H -0.801 -2.355 -1.450; H 0.043 -2.185 -2.993; H 0.726 -3.205 -1.711; H 2.167 -0.837 -3.049; H 2.761 -0.150 -1.530; H 2.826 -1.894 -1.788"}}, {"species": "Cl", "name": "chlorine atom", "formula": "Cl", "smiles": "[Cl]", "spin": "doublet", "⟨S²⟩_in_ωB97M-V": 0.752}], "run_times": ["search over shapes, conformers and spins, with the learned potential OrbMol-v2, 2 runs (20 to 21 atoms): 96 to 165 s each on 4 vCPUs (AMD EPYC).", "PBE0-D3(BJ) relaxations and vibrations, in the DFT code, 2 runs (20 to 21 atoms): 515 to 796 s each on 8 vCPUs (AMD EPYC).", "single points in four functionals, with PBE0's charges and bond orders, in the DFT code, 2 runs (20 to 21 atoms): 233 to 391 s each on 8 vCPUs (AMD EPYC).", "PBE0-D3(BJ) relaxations and vibrations, in the DFT code (1 atoms): 5 s on 4 vCPUs (Intel Xeon).", "single points in four functionals, with PBE0's charges and bond orders, in the DFT code (1 atoms): 7 s on 4 vCPUs (Intel Xeon).", "PBE0 single points without and with spin–orbit coupling, in the DFT code, 2 runs (20 to 21 atoms): 25 to 129 s each on 8 vCPUs (AMD EPYC).", "CCSD(T) in a triple-zeta basis, and MP2 in a quadruple-zeta one, in the DFT code (21 atoms): 26 s on one H200.", "CCSD(T) in a triple-zeta basis, and MP2 in a quadruple-zeta one, in the DFT code (20 atoms): 77 s on one H100.", "PBE0 single points without and with spin–orbit coupling, in the DFT code (2 atoms): 3 s on 4 vCPUs (AMD EPYC).", "CCSD(T) in a triple-zeta basis, and MP2 in a quadruple-zeta one, in the DFT code (1 atoms): 4 s on 4 vCPUs (AMD EPYC).", "PBE0-D3(BJ) single points of the two unrelaxed fragments, in the DFT code (20 atoms): 34 s on 8 vCPUs (AMD EPYC)."]}